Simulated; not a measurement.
{"formula": "LuCm(PO4)2", "space_group": "I-4m2", "property": "band gap", "method": {"name": "HSE06, without phonons or spin–orbit coupling, but for the values that name the coupling", "program": "dft", "known_error": "We have no test on such magnets, and in our tests on four magnetic dioxides of actinides HSE06 missed the measured gap by 0.3 eV on average."}, "notes": ["The least direct gap is taken within one spin.", "That is with the moments along c, and is only an estimate, since a magnet's band edges may be other states in the two methods.", "Coordinates of k are in the reciprocal axes of the conventional cell.", "The remaining notes are on the crystal's structure and ground state.", "Nearly all the compounds of Cm from which the hull is built are copies of like elements' compounds, so a missing competing phase is likelier than usual.", "r²SCAN can choose the wrong magnetic order, or give one to a crystal that really has none."], "caution": "The crystal's structure or ground state is in some doubt; see the notes after the results.", "values": {"band_gap_eV": 7.03, "gap_type": "between opposite spins", "valence_top_at": "zone-boundary point k = (0.5, 0.5, 0)", "conduction_bottom_at": "Γ", "least_direct_gap_eV": 7.2, "least_direct_gap_at": "Γ", "band_gap_with_spin_orbit_eV": 6.14}, "structure": {"cell": {"a": 6.949, "c": 6.075}, "sites": [["Lu", "2a", 0, 0, 0], ["Cm", "2c", 0, 0.5, 0.25], ["P", "2b", 0, 0, 0.5], ["P", "2d", 0, 0.5, 0.75], ["O", "8i", 0.1706, 0, 0.6615], ["O", "8i", 0.3226, 0, 0.0963]], "relaxed_in": "r²SCAN", "starting_structure": "a guess, made by putting other elements into another crystal's structure, with its cell estimated from like compounds, by learned potentials and a fit to DFT's volumes"}, "ground_state": {"method": "r²SCAN", "program": "dft", "energy_above_hull_meV_per_atom": 24, "band_gap_eV": 4.72, "band_gap_with_spin_orbit_eV": 3.84, "magnetic_order": "ferromagnetic", "kind_of_order_is_decided_in_this_method": false}, "notes_on_the_results": {"notes": ["The valence top is in the majority spin, and the conduction bottom in the other.", "The gap with spin–orbit coupling is HSE06's, less the 0.89 eV that the coupling takes from the gap in r²SCAN on this structure.", "The remaining notes are on the crystal's structure and ground state.", "The magnetic order is undecided, since the lowest states are too close to rank with confidence.", "The gap depends on the order: in r²SCAN and on the same k-points, another state, with opposed spins and no net moment, has a gap that is 0.10 eV wider."]}, "run_times": {"this_property": ["HSE06 single point with band energies (12 atoms, 32 k-points, bands at 2 k-points, spin-polarised): 65 s on 16 vCPUs (Intel Xeon)."]}}